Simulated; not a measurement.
{"formula": "Rb3ZnH5", "space_group": "I4/mcm", "property": "Seebeck coefficient against doping and temperature", "of": {"carriers": "holes"}, "method": {"name": "Boltzmann equation at a constant relaxation time, on r²SCAN's bands with spin–orbit coupling", "program": "The DFT code and BoltzTraP2 26.3.1", "known_error": "In our only tests with gaps over 1 eV in r²SCAN, on three oxides and TiCoSb, whose gaps reach 2.2 eV, it fell short of all 14 measured coefficients, typically by a third."}, "notes": ["BoltzTraP2 interpolated the bands from 105 k-points that symmetry leaves distinct, and misses further points near the edges by about 1 meV.", "Each mass is that of one parabolic band with as many holes and the same conductivity or Seebeck coefficient.", "The values without an axis are for grains of all orientations side by side.", "While one sign of carrier conducts, the coefficient depends on how the relaxation time changes with energy, and not on its length. The second set of values has scattering in proportion to the density of states, which in doped crystals missed measurements by more, nearly always falling short, and sometimes had the wrong sign.", "The highest power factor is sought among the dopings of 10¹⁷ to 10²¹ per cm³ that give the coefficient the carriers' own sign, and leave the Fermi level within 0.5 eV of the gap.", "Doping only moves the Fermi level in the static crystal's bands, which is crude at 10²¹ per cm³. Phonon drag and polarons are left out, and whether the crystal can be so doped or so heated isn't calculated.", "The remaining notes are on the crystal's structure and ground state.", "The gap in r²SCAN is typically 20 to 30% too narrow, by our tests."], "structure": {"cell": {"a": 7.833, "c": 11.616}, "sites": [["Rb", "4a", 0, 0, 0.25], ["Rb", "8h", 0.1787, 0.6787, 0], ["Zn", "4b", 0, 0.5, 0.25], ["H", "4c", 0, 0, 0], ["H", "16l", 0.1201, 0.6201, 0.334]], "relaxed_in": "r²SCAN", "starting_structure": "a calculated one from the Materials Project"}, "values": {"net_doping_per_cm3": [1e+18, 1e+19, 1e+20, 1e+21], "seebeck_coefficient_microvolt_per_K": {"300 K": [511, 315, 138, 39], "600 K": [607, 410, 220, 74], "900 K": [664, 466, 272, 102]}, "seebeck_coefficient_with_scattering_by_density_of_states_microvolt_per_K": {"300 K": [452, 258, 91, -3], "600 K": [543, 346, 157, 11], "900 K": [596, 398, 204, 35]}, "seebeck_coefficient_by_axis_microvolt_per_K": {"a": {"300 K": [509, 314, 137, 33], "600 K": [602, 405, 214, 64], "900 K": [656, 458, 263, 91]}, "c": {"300 K": [513, 317, 141, 47], "600 K": [614, 416, 227, 86], "900 K": [674, 476, 282, 113]}}, "conductivity_over_relaxation_time_1e18_per_ohm_m_s": {"300 K": [0.023, 0.23, 2.1, 15], "600 K": [0.02, 0.2, 1.9, 13], "900 K": [0.016, 0.16, 1.5, 11]}, "conductivity_over_relaxation_time_by_axis_1e18_per_ohm_m_s": {"a": {"300 K": [0.02, 0.2, 1.9, 12], "600 K": [0.017, 0.17, 1.6, 10], "900 K": [0.013, 0.13, 1.3, 8.8]}, "c": {"300 K": [0.028, 0.28, 2.7, 20], "600 K": [0.025, 0.25, 2.4, 19], "900 K": [0.021, 0.21, 2.1, 16]}}, "fermi_level_below_the_valence_band_top_eV": {"300 K": [-0.09, -0.03, 0.05, 0.25], "600 K": [-0.24, -0.12, 0.01, 0.22], "900 K": [-0.42, -0.24, -0.05, 0.19]}, "conductivity_mass_in_electron_masses": {"300 K": [1.2, 1.2, 1.3, 1.9], "600 K": [1.4, 1.4, 1.5, 2.1], "900 K": [1.8, 1.8, 1.8, 2.5]}, "seebeck_mass_in_electron_masses": {"300 K": [1.1, 1.1, 1.2, 1.3], "600 K": [1.2, 1.2, 1.2, 1.3], "900 K": [1.2, 1.2, 1.3, 1.2]}, "highest_power_factor_over_relaxation_time_1e10_W_per_m_K2_s": {"300 K": 4.1, "600 K": 10, "900 K": 15}, "doping_at_that_power_factor_per_cm3": {"300 K": 1e+20, "600 K": 3e+20, "900 K": 4e+20}, "seebeck_coefficient_at_that_power_factor_microvolt_per_K": {"300 K": 138, "600 K": 151, "900 K": 167}, "gap_of_these_bands_eV": 3.73}, "ground_state": {"method": "r²SCAN", "program": "dft", "energy_above_hull_meV_per_atom": 0, "magnetic_order": "none"}, "notes_on_the_results": {"notes": ["The bands have a gap of 3.73 eV, against a gap of 3.73 eV without spin–orbit coupling.", "Within 0.3 eV of their top, the valence bands have maxima at Γ (one valley)."]}, "run_times": {"this_property": ["r²SCAN+SOC single point with band energies, 3 runs (18 atoms, 3×3×3 k-mesh): from 15 s (bands at 18 k-points) to 31 s (bands at 63 k-points) on 16 vCPUs, summing to 65 s.", "BoltzTraP2, band interpolation and Boltzmann transport (18 atoms, 10 bands, 105 irreducible k-points): 4 s on 4 vCPUs (Intel Xeon).", "BoltzTraP2, band interpolation and search for valleys (18 atoms, 10 bands, 105 irreducible k-points): 2 s on 4 vCPUs (Intel Xeon).", "Together these used 18 vCPU-minutes."]}}